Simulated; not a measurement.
{"fragment": "ZnF", "formula": "ZnF", "face": "Ir(111)", "about": "Part of a network of reactions for the thermal atomic layer deposition of Ir on itself. The slab was cut from the crystal at rev-vdW-DF2's lattice (a = 3.859 Å), and is 11.1 Å thick, with its lowest 67% of atoms held. In rev-vdW-DF2's tests of this slab with Cl, CO and an adatom, a finer k-mesh than the energies' moved an energy of adsorption by up to 0.02 eV (1.0%), a wider cell (where the site was the same) by 0.05 eV (2.3%), and more held layers by 0.06 eV (2.9%), where the percentages are of those energies' mean size.", "method": "Plane-wave PAW DFT. rev-vdW-DF2 made the structures and vibrations, from starts that learned potentials proposed, and r²SCAN+rVV10, optB88-vdW and RPBE are single points on those structures. optB88-vdW is close kin to rev-vdW-DF2, so their agreement shows little, and RPBE has no dispersion, so it binds large fragments too weakly. A star marks what is adsorbed. Each fragment is alone in its cell on a clean face, where a film that grows is crowded and rough. Energies are electronic, with no zero-point energy unless they say so. The slab is Ir96, with its lowest 64 atoms held, in a cell of 1.03 nm² by 27.5 Å, with a dipole correction. Its k-mesh is 2×2 shifted for structures and 3×3 shifted for energies, which are extrapolated from a Gaussian smearing of 0.2 eV. Each energy had a search for lower electronic states. rev-vdW-DF2's also tested for a magnet, and the other methods have spin only where it found one. Free molecules and solids were relaxed in rev-vdW-DF2 too, in cells and meshes of their own, and each method has one cutoff for them and the slab. Atoms count as bonded within 1.22 times the sum of their covalent radii plus 0.1 Å, and hollows of different stacking aren't told apart. Wavenumbers are with the slab held still, so by the reduced mass the stretch of a bond to one of its atoms is too low, by up to about half where that atom is much the lighter.", "search": "The learned potential PET-MAD relaxed 40 starts, which were made by docking it at random sites. It then tried 16 changes to the lowest. Another learned potential relaxed 48 more starts. DFT relaxed 3 of the proposed structures.", "known_errors": ["Against 9 binding energies of H, O and small molecules on Ru, Rh and Ir, derived from measurements, the mean absolute error was 0.33 eV (29% of the mean size) in rev-vdW-DF2, 0.49 (43%) in r²SCAN+rVV10, 0.33 (29%) in optB88-vdW and 0.29 (25%) in RPBE. In rev-vdW-DF2, all of them were too strong. RPBE's error is mostly that of NH₃ and two alkanes, which it binds too weakly or not at all. In rev-vdW-DF2, 7 differences between them of over 0.2 eV (0.61 on average) were 25% off, and 100% had the right sign. So rev-vdW-DF2 missed our pass mark (0.2 eV and 25%, with differences under 50% off and 85% right in sign). Trends between faces are barely tested. No measured case had a halogen, a precursor or a large ligand, or was on Mo or a compound.", "In all 26 whole reactions that were checked against tabulated enthalpies (of metal halides, carbonyls and RuO₄), all four methods put the way from the gaseous precursor to the film too far uphill, by a mean 1.6 to 1.9 eV a molecule (47% to 57% of the mean size). Their spread doesn't show this error, and how it's shared among the steps is unknown.", "A random 75 early fragments were searched again, about three times as hard and from another seed. In rev-vdW-DF2 that found a state over 0.1 eV lower (3% of a mean formation energy) in 6 of them, by at most 0.8 eV. The larger ones among them had had about 50 to 65 starts on PET-MAD, where later ones have 112."], "formation_energy_eV": {"reaction": "Zn(solid) + HF(g) → ZnF* + 0.5 H2(g)", "rev-vdW-DF2": -1.13, "r²SCAN+rVV10": -1.21, "optB88-vdW": -1.19, "RPBE": -1.03, "range": "0.18 eV, 16% of their mean size (0.08 eV without RPBE)", "signs": "agree"}, "in_rev-vdW-DF2": {"bonded": "Zn to 3 Ir", "bonds_to_the_slab_Å": {"Zn1–Ir(s)": [2.62, 2.63, 2.63]}, "own_bonds_Å": {"Zn1–F2": 1.76}, "bader_charge_e": 0.16, "bader_charges_e": {"Zn1": 0.83, "F2": -0.67}, "work_function_eV": {"clean": 5.75, "with_it": 6.61}, "d_band_centre_of_the_bonded_atoms_when_clean_eV": -2.13, "largest_move_of_a_slab_atom_Å": 0.03, "wavenumbers_cm-1": "51 52 65 66 157 631", "structure_Å": "Zn1 0.00 0.00 2.10; F2 0.01 -0.01 3.87; Ir(s) 1.40 0.79 0.02; Ir(s) 0.01 -1.61 0.02; Ir(s) -1.38 0.79 0.02"}, "run_times": ["a search for a fragment's poses with the learned potential PET-MAD (98 atoms): 161 s on 16 vCPUs (AMD EPYC).", "relaxations with a learned potential, and not DFT (98 atoms): 2 s on one shared H100.", "rev-vdW-DF2 relaxation of a slab, 4 runs (96 to 98 atoms): 58 to 125 s each on 16 vCPUs (AMD EPYC, Intel Xeon).", "rev-vdW-DF2 single point on a slab, with a search for lower electronic states, 3 runs (96 to 98 atoms): 30 to 457 s each on 16 vCPUs (AMD EPYC).", "r²SCAN+rVV10 single point on a slab, with a search for lower electronic states, 2 runs (96 to 98 atoms): 206 to 916 s each on 16 vCPUs (AMD EPYC, Intel Xeon).", "optB88-vdW single point on a slab, with a search for lower electronic states, 2 runs (96 to 98 atoms): 52 to 243 s each on 16 vCPUs (AMD EPYC, Intel Xeon).", "RPBE single point on a slab, with a search for lower electronic states, 2 runs (96 to 98 atoms): 39 to 82 s each on 16 vCPUs (AMD EPYC, Intel Xeon).", "rev-vdW-DF2 force constants of an adsorbate by finite differences in the DFT code (98 atoms): 344 s on 16 vCPUs (AMD EPYC)."]}